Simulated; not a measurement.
{"material": "amorphous Si₅₁Al₄₉ oxynitride with 6% N", "family": "silicate glasses and oxynitrides", "design": {"base": "Si", "second": "Al", "second_percent": 49, "third": null, "third_percent": 0, "fourth": null, "fourth_percent": 0, "nitrogen": 6}, "nominal_atomic_percent": {"Al": 18.12, "N": 3.78, "O": 59.24, "Si": 18.86}, "method": "One cell of this glass, which learned potentials quenched from the melt and DFT then relaxed. One cell's values scatter about the glass's. Springs kept the hot anions from pairing. So fast a quench leaves more disorder than a real glass has, and the composition may really crystallise or unmix. VASP then calculated the cells in r²SCAN+rVV10 at one k-point, without spin. A cell counts as relaxed if no force is over 0.15 eV/Å. A learned potential proposes how the ions follow a strain or a field, and directions in which it slides are pinned. That can leave one cell's modulus a fifth too high. The moduli are Voigt's averages, an upper bound. Neighbours are counted within 1.32 times the cation's usual distance to its three nearest anions, and their means are over the cations. The mean bond length averages each kind of bond's median. The formation energy is from the elements' crystals and molecules, whose runs had their own cutoff and k-meshes, with no correction. The electrons' responses are plain r²SCAN's. The spectrum is of independent electrons on a finer mesh, with the empty bands raised by HSE06's shift. Tauc's line is fitted where α is 30,000 to 200,000 per cm, and no gap is given where it ends well below the cells' lowest transitions. The index is at 633 nm, from ε∞ in a finite field, with that spectrum's dispersion.", "check_against_measurements": {"summary": "Against measurements on dense films and bulk glasses of oxides and oxynitrides, this method's mean error, and its root-mean-square error in a change, were: density 1% low and 5% (45 cases); Young's modulus 18% low and 21% (29 cases); index 1% high and 3% (34 cases); dielectric constant κ 3% low and 37% (76 cases); Tauc gap 13% low and 23% (31 cases, and 1 with no value). Over amorphous materials of all sorts, they were 1% high and 2% for 50 bond lengths, and 1% high and 13% for 53 coordination numbers. No formation energy or thermal conductivity was compared.", "properties": {"density": {"bar": "met", "least_change_taken_as_resolved": "12%"}, "Young's modulus": {"bar": "missed, with an error in a change of 21% (23% among films), against a bar of 11% and 64% for predicting no change", "least_change_taken_as_resolved": "26%"}, "refractive index": {"bar": "missed, with an error in a change of 4.1% among films, against a bar of 3.5% and 19% for predicting no change", "least_change_taken_as_resolved": "7%"}, "dielectric constant κ": {"bar": "missed, with an error in a change of 37% (45% among films), against a bar of 15% and 90% for predicting no change", "least_change_taken_as_resolved": "45%"}, "Tauc gap": {"bar": "missed, with an error in a change of 23%, against a bar of 9% and 39% for predicting no change", "least_change_taken_as_resolved": "26%"}, "mean bond length": {"bar": "missed, with an error in a change of 2.7% among films, against a bar of 2% and 22% for predicting no change", "least_change_taken_as_resolved": "4%"}, "mean coordination number": {"bar": "missed, with an error in a change of 13% (15% among films), against a bar of 10% and 69% for predicting no change", "least_change_taken_as_resolved": "17%"}}}, "atoms_in_the_cell": {"Al": 18, "N": 4, "O": 59, "Si": 19}, "density_g_per_cm3": 2.525, "youngs_modulus_gpa": 105.127, "mean_coordination": 4.054, "mean_bond_length_angstrom": 1.71, "formation_energy_ev_per_atom": -2.877, "static_dielectric_constant": 5.902, "refractive_index": 1.57, "tauc_gap_ev": 5.678, "bulk_modulus_gpa": 74.027, "shear_modulus_gpa": 41.607, "electronic_dielectric_constant": 2.43, "hse06_gap_between_levels_at_gamma_ev": 4.035, "failures": [], "structure_from_the_learned_potential": {"cubic_cell_side_angstrom": 11.019, "positions_angstrom": {"Al": [[2.918, 0.997, 2.158], [7.43, 8.484, 8.382], [4.816, 10.607, 10.944], [8.514, 3.525, 6.523], [8.146, 5.98, 9.769], [5.445, 2.298, 3.647], [7.307, 5.516, 1.722], [4.089, 10.346, 3.727], [10.979, 7.5, 8.618], [9.686, 9.552, 10.248], [5.224, 4.208, 1.114], [7.754, 10.188, 5.721], [7.506, 0.193, 10.457], [10.664, 7.335, 4.152], [5.399, 7.252, 10.663], [1.495, 6.494, 6.598], [0.101, 2.262, 3.441], [8.25, 2.877, 2.26]], "N": [[4.344, 0.995, 3.154], [9.914, 1.96, 2.046], [7.096, 6.42, 3.368], [6.365, 10.973, 0.846]], "O": [[3.934, 3.618, 0.174], [5.173, 3.13, 9.013], [3.001, 4.724, 8.986], [8.701, 4.588, 2.803], [2.578, 4.127, 4.458], [1.61, 9.361, 6.996], [9.392, 10.549, 6.098], [4.083, 7.029, 9.597], [4.487, 3.741, 2.693], [7.478, 4.427, 9.401], [10.133, 8.33, 0.333], [2.952, 7.338, 6.217], [0.405, 8.871, 3.952], [7.089, 2.178, 3.235], [1.915, 10.728, 9.27], [5.067, 8.827, 0.46], [8.107, 9.691, 9.514], [7.804, 8.952, 4.484], [10.77, 7.183, 6.852], [8.503, 6.205, 0.576], [0.768, 1.255, 0.109], [2.429, 10.357, 2.767], [6.653, 9.642, 7.226], [7.045, 2.732, 7.343], [9.567, 2.222, 6.36], [1.688, 8.011, 1.877], [0.156, 1.032, 4.671], [9.283, 6.368, 4.994], [3.267, 0.483, 0.349], [3.608, 9.756, 5.234], [7.432, 8.598, 1.789], [1.593, 6.857, 8.466], [11.001, 6.086, 1.528], [2.676, 2.188, 9.422], [9.392, 0.117, 11.012], [10.865, 9.291, 8.897], [5.254, 2.724, 5.338], [6.851, 7.267, 9.575], [0.284, 0.593, 7.392], [9.162, 4.976, 7.263], [5.031, 0.852, 7.218], [5.508, 10.617, 9.376], [4.1, 9.312, 7.687], [6.954, 3.826, 1.207], [6.945, 0.675, 5.548], [7.669, 4.308, 5.231], [1.941, 2.511, 2.501], [7.399, 1.772, 9.765], [0.928, 6.248, 4.616], [5.702, 5.94, 0.819], [8.203, 7.543, 7.148], [1.224, 4.772, 6.571], [2.395, 5.268, 2.139], [9.625, 6.736, 9.282], [5.315, 9.339, 3.022], [11.008, 3.802, 4.225], [1.925, 6.338, 10.877], [9.42, 7.556, 2.777], [0.134, 10.419, 1.773]], "Si": [[1.112, 9.398, 2.615], [6.11, 9.532, 1.659], [9.276, 6.452, 6.702], [8.142, 5.336, 4.153], [0.92, 10.324, 8.055], [6.791, 3.03, 8.998], [2.727, 6.229, 9.488], [5.271, 10.398, 7.799], [3.71, 3.423, 9.618], [10.327, 0.851, 6.05], [9.763, 7.068, 1.203], [1.566, 6.451, 1.408], [1.121, 4.62, 4.985], [2.091, 0.964, 10.258], [3.102, 8.905, 6.456], [10.507, 0.75, 1.061], [6.034, 1.752, 6.291], [2.855, 3.899, 2.904], [7.756, 7.962, 3.26]]}}, "structure_relaxed_by_dft": {"cubic_cell_side_angstrom": 10.992, "positions_angstrom": {"Al": [[2.921, 0.995, 2.159], [7.402, 8.459, 8.357], [4.807, 10.592, 10.924], [8.493, 3.515, 6.504], [8.121, 5.975, 9.749], [5.436, 2.298, 3.644], [7.293, 5.492, 1.713], [4.094, 10.323, 3.72], [10.953, 7.495, 8.592], [9.658, 9.525, 10.22], [5.21, 4.191, 1.111], [7.734, 10.16, 5.717], [7.489, 0.193, 10.431], [10.633, 7.322, 4.159], [5.381, 7.243, 10.644], [1.485, 6.479, 6.57], [0.085, 2.251, 3.426], [8.231, 2.869, 2.248]], "N": [[4.337, 1.0, 3.163], [9.882, 1.969, 2.032], [7.078, 6.406, 3.349], [6.356, 10.958, 0.846]], "O": [[3.917, 3.599, 0.174], [5.156, 3.115, 8.982], [2.999, 4.72, 8.956], [8.677, 4.575, 2.788], [2.562, 4.09, 4.456], [1.605, 9.329, 6.968], [9.371, 10.512, 6.113], [4.068, 7.034, 9.572], [4.486, 3.731, 2.693], [7.455, 4.425, 9.376], [10.131, 8.306, 0.327], [2.951, 7.306, 6.189], [0.408, 8.855, 3.966], [7.084, 2.186, 3.252], [1.929, 10.687, 9.245], [5.05, 8.813, 0.468], [8.079, 9.664, 9.486], [7.807, 8.935, 4.476], [10.737, 7.176, 6.828], [8.483, 6.194, 0.572], [0.754, 1.244, 0.091], [2.44, 10.325, 2.762], [6.635, 9.628, 7.207], [7.027, 2.724, 7.322], [9.539, 2.208, 6.338], [1.672, 7.992, 1.878], [0.156, 1.012, 4.649], [9.26, 6.346, 4.981], [3.26, 0.49, 0.353], [3.615, 9.736, 5.227], [7.431, 8.583, 1.775], [1.585, 6.846, 8.439], [10.976, 6.05, 1.524], [2.662, 2.179, 9.384], [9.362, 0.109, 10.988], [10.833, 9.281, 8.866], [5.238, 2.739, 5.329], [6.827, 7.253, 9.558], [0.306, 0.607, 7.37], [9.155, 4.953, 7.248], [5.002, 0.856, 7.194], [5.491, 10.606, 9.355], [4.086, 9.282, 7.677], [6.936, 3.801, 1.195], [6.921, 0.671, 5.532], [7.645, 4.297, 5.219], [1.93, 2.5, 2.482], [7.394, 1.765, 9.728], [0.924, 6.226, 4.606], [5.687, 5.919, 0.812], [8.155, 7.515, 7.113], [1.207, 4.757, 6.568], [2.407, 5.261, 2.149], [9.586, 6.74, 9.241], [5.321, 9.311, 3.028], [10.961, 3.782, 4.222], [1.921, 6.32, 10.853], [9.408, 7.538, 2.775], [0.135, 10.404, 1.782]], "Si": [[1.112, 9.382, 2.626], [6.11, 9.523, 1.66], [9.247, 6.431, 6.688], [8.116, 5.324, 4.141], [0.925, 10.298, 8.029], [6.777, 3.025, 8.974], [2.718, 6.225, 9.46], [5.25, 10.377, 7.781], [3.694, 3.413, 9.587], [10.31, 0.841, 6.036], [9.747, 7.047, 1.202], [1.566, 6.429, 1.41], [1.107, 4.594, 4.982], [2.085, 0.955, 10.231], [3.102, 8.872, 6.437], [10.47, 0.752, 1.058], [6.014, 1.756, 6.275], [2.851, 3.882, 2.9], [7.736, 7.945, 3.252]]}}, "run_times": ["melt and quench on the learned potential PET-MAD-S 1.6 (with VASP's single points, to correct its pressure), 6 runs (100 to 103 atoms): 3,030 to 8,190 s each on 4 vCPUs (AMD EPYC, Intel Xeon).", "r²SCAN+rVV10 relaxation in VASP, 6 runs (100 to 103 atoms): 224 to 341 s each on 16 vCPUs (AMD EPYC, Intel Xeon).", "r²SCAN response to a field in VASP, 4 runs (100 to 103 atoms): 756 to 1,686 s each on 16 vCPUs (AMD EPYC, Intel Xeon).", "r²SCAN+rVV10 force constants in VASP, 4 runs (100 to 103 atoms): 463 to 597 s each on 16 vCPUs (AMD EPYC, Intel Xeon).", "r²SCAN+rVV10 elastic constants in VASP, 6 runs (100 to 103 atoms): 526 to 1,036 s each on 16 vCPUs (AMD EPYC, Intel Xeon).", "HSE06 levels in VASP, 4 runs (100 to 103 atoms): 112 to 149 s each on 16 vCPUs (AMD EPYC, Intel Xeon).", "r²SCAN optical spectrum in VASP, 4 runs (100 to 103 atoms): 409 to 705 s each on 16 vCPUs (AMD EPYC, Intel Xeon).", "r²SCAN response to a field in VASP (again, by damped steps, as the Born charges had missed their sum rule) (100 atoms): 1,540 s on 16 vCPUs (Intel Xeon)."]}